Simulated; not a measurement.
{"formula": "Si", "space_group": "Fd-3m", "property": "point defect", "of": {"defect": "H on Si's site"}, "method": {"name": "HSE06 supercell at one k-point, with the atoms relaxed from where r²SCAN left them after a search in PBEsol, and corrected for its size, with r²SCAN's changes of energy in a larger supercell of 128 atoms", "program": "VASP 6.6.1, with our DFT code for the band gap and the permittivities, our DFT code for the step to the valence-band top, and pydefect 0.10.1 for the correction", "known_error": "This sort of defect wasn't checked systematically, but donors' levels deeper than 0.1 eV were 0.3 eV from measured ones on average, and anion vacancies' 0.5 eV; those tests had no larger supercell and no relaxation in the hybrid. This method failed a later check on impurities of many sorts, though it would have passed without the cases in Ge. It missed 11 of 52 measured levels, and we allowed at most a fifth. With each missed one put at a band edge, it was off by 17% of the gap on average, and a guess of mid-gap by 24%. That leaves out 54 more, which it hadn't settled or hadn't been run for. Of the 33 in hosts other than Ge it missed 2, and was off by 9%, against that guess's 24%. Any check of this hybrid's levels against measurement, here or in the notes, used r²SCAN's step from the supercell's highest filled level to the valence-band top. None was repeated with the hybrid's own step, which is used here. That step is calculated in our DFT code, and is taken to be the same in VASP."}, "notes": ["Only the nearest neighbours are listed, so longer bonds may be left out."], "structure": {"origin_choice": 2, "cell": {"a": 5.444}, "sites": [["Si", "8a", 0.125, 0.125, 0.125]], "relaxed_in": "r²SCAN", "starting_structure": "a measured one from the Crystallography Open Database"}, "values": {"host_band_gap_eV": 1.15, "stable_charges": [1, 0, -1], "transition_levels": [{"charges": "+1/0", "above_valence_band_eV": 0.35, "below_conduction_band_eV": 0.79}, {"charges": "0/-1", "above_valence_band_eV": 0.85, "below_conduction_band_eV": 0.29}], "capture_of_a_carrier": {"charge_before": 1, "captures": "electron", "zero_phonon_line_eV": 0.79, "relaxation_energy_eV": 0.17, "mean_phonon_energy_meV": 36, "huang_rhys_factor": null, "classical_barrier_to_nonradiative_capture_eV": null, "emission_peak_if_radiative_eV": 0.62, "emission_width_at_300_K_eV": 0.24}}, "measured": ["Measured on Si (Fd-3m): defect level below the conduction band 0.2 eV (for H, donor (+/0), bond-centre site, DLTS).", "Measured on Si (Fd-3m): defect level below the conduction band 175 meV (single crystal, for H, donor (0/+), bond-centred H, electron emission activation energy, Laplace DLTS).", "Measured on Si (Fd-3m): defect level below the conduction band 0.6 eV (for H, acceptor (0/-), isolated atomic hydrogen).", "Measured on Si (Fd-3m): defect level below the conduction band 0.6 eV (for H, acceptor, H0/H- transition, isolated monatomic hydrogen, approximate, capacitance transient).", "Measured on Si (Fd-3m): defect level below the conduction band 0.16 eV (for H, donor, DLTS).", "Measured on Si (Fd-3m): defect level below the conduction band 0.2 eV (for H, donor, bond-centred site, approximate)."], "ground_state": {"method": "r²SCAN", "program": "our DFT code", "energy_above_hull_meV_per_atom": 0, "magnetic_order": "none"}, "notes_on_the_results": {"notes": ["Charges from +1 to −3 were calculated, in a supercell of 54 atoms whose images lie 11.5 Å apart. There, at one mean-value k-point, away from Γ, VASP relaxed 19 defect structures with PBEsol, and then, with r²SCAN, the best at each charge that the defect held. A relaxation stops, often at its first step in the second functional, once it is predicted to gain under 4 meV more in the first or 8 meV in the second, and that gain is counted. One that runs out of steps may have up to 50 meV left. The size correction (after Kumagai and Oba) uses a static permittivity of 11.7.", "VASP then relaxed the perfect cell and five of the defect's structures in HSE06, on the same lattice. The perfect cell's atoms hardly moved. The valence-band top is the perfect cell's highest level, moved by HSE06's own step from its k-point to the true top, and the gap of 1.1 eV is HSE06's by our DFT code. The step from the perfect cell's highest filled level to the valence-band top is 0.23 eV, by two HSE06 runs in our DFT code on r²SCAN's structures: the perfect supercell at its one k-point, and the crystal's own cell on a k-mesh. Having only one k-point shifts that level, usually downwards through the exact exchange, and counting the step from it cancels that error.", "With r²SCAN, VASP also relaxed the states that are stable or nearly so in a larger supercell, of 128 atoms whose images lie 15.4 Å apart, and corrected them likewise. That changed their energies by +0.27 eV at +1, +0.18 eV at 0, +0.18 eV at −1 and +0.09 eV at −2. HSE06 wasn't run in that cell, and its energies at those charges are given the same changes.", "As the Fermi level rises through the gap, the defect's charge goes from +1 to 0, then −1. (+1/0) lies 0.35 eV above the valence-band top and 0.79 eV below the conduction-band bottom. (0/−1) lies 0.85 eV above the valence-band top and 0.29 eV below the conduction-band bottom.", "Counting from the valence-band top, the study from r²SCAN's energies, in the same gap, has (+1/0) at 0.39 eV; (0/−1) at 0.92 eV.", "At a charge of +1, it has 1 Si at 1.50 Å, where Si had 4 Si at 2.36 Å (of which 3 Si are now 2.86 to 3.01 Å away), and lies 1.0 Å off the site. At a charge of 0, with one unpaired electron and 48% of the atoms' spin on one Si, it has 1 Si at 1.50 Å, where Si had 4 Si at 2.36 Å (of which 3 Si are now 2.66 to 2.91 Å away), and lies 1.0 Å off the site. At a charge of −1, it has 2 Si at 1.57 to 2.11 Å, where Si had 4 Si at 2.36 Å (of which 2 Si are now 2.89 Å away), and lies 1.1 Å off the site.", "At a charge of −3 it can rearrange, but the best such structure that was found misses being stable by 0.38 eV where it comes nearest: it has 2 Si at 1.51 to 2.20 Å, where Si had 4 Si at 2.36 Å (of which 2 Si are now 2.57 to 2.74 Å away), and lies 1.1 Å off the site.", "The defect's own relaxation in HSE06 gained 0.01 eV at +1, 0.01 eV at 0, 0.03 eV at −1, 0.01 eV at −2 and 0.03 eV at −3.", "At a charge of +1 the defect can capture an electron from the conduction-band bottom, which frees 0.79 eV. The atoms then move, by 1.8 amu^½ Å in mass-weighted distance, and give 0.17 eV to phonons, so the emission peaks at 0.62 eV. By the forces that set off that motion, the phonons' mean energy is 36 meV. That makes the band 0.18 eV wide at half its height in the cold, and 0.24 eV at 300 K. The classical barrier to capture and the Huang–Rhys factor are too sensitive to the small forces that were left on the initial structure to be given. Any error in HSE06's gap passes into these energies. Stiff modes rule the phonons' mean energy, so a Huang–Rhys factor made from it would be a lower bound. In our one test, HSE06 put the emission of C in GaN 0.6 eV too low.", "The remaining notes are on the crystal's structure and ground state.", "At its size, the gap in r²SCAN is typically 20 to 40% too narrow, by our tests, and can be under half the real one."]}, "run_times": {"this_property": ["Our DFT code, r²SCAN single point (2 atoms, 6×6×6 k-mesh): 5 s on 4 vCPUs (Intel Xeon).", "Our DFT code, HSE06 single point with band energies (2 atoms, 7×7×7 k-mesh, bands at 3 k-points): 4 s on 16 vCPUs (Intel Xeon).", "Our DFT code, r²SCAN single point with band energies (2 atoms, 432 k-points, bands at 4 k-points): 5 s on 4 vCPUs (Intel Xeon).", "Our DFT code, r²SCAN DFPT Γ-point phonons, permittivity and Born charges with their ground state (2 atoms, 7×7×7 k-mesh, 12×12×12 k-mesh for the density and further k-points of its own for the field's response): 14 s on 4 vCPUs (Intel Xeon).", "pydefect, finite-size charge corrections, 28 runs: 2 s each on 4 vCPUs, summing to 56 s.", "Our DFT code, HSE06 single point of the perfect supercell for the step to the valence-band top (54 atoms, 1 k-point): 16 s on 16 vCPUs (Intel Xeon).", "Our DFT code, HSE06 single point with band edges for the step to the valence-band top (2 atoms, 576 k-points): 12 s on 16 vCPUs (Intel Xeon).", "Its runs, timed or not, include those on the perfect crystal, and the semilocal search for the defect's structures."]}}